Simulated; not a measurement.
{"series": "Al(CH3CH(CH2)CH3)I2* → Al(CH3CH(CH2)CH3)I* + I* (CH3CH(CH2)CH3 is isobutyl, C4H9), on the clean faces of conductors", "what_changes": "the face", "about": "These values are gathered from the members' own records, and the series may have further members that aren't given here. A pair of members is compared in the methods that have both. The methods disagree on it if two put it in opposite orders, each by more than any stated margin, and it's otherwise too close to tell if one is within that margin. Signs are counted likewise. A percentage is null where the mean size is within the margin. Agreement between methods doesn't show that they're right.", "quantities": [{"quantity": "the reaction's energy, in eV", "methods_and_checks": ["Plane-wave PAW DFT. rev-vdW-DF2 made the structures and vibrations, from starts that learned potentials proposed, and r²SCAN+rVV10, optB88-vdW and RPBE are single points on those structures. optB88-vdW is close kin to rev-vdW-DF2, so their agreement shows little, and RPBE has no dispersion, so it binds large fragments too weakly. A star marks what is adsorbed. Each fragment is alone in its cell on a clean face, where a film that grows is crowded and rough. Energies are electronic, with no zero-point energy unless they say so. Against 9 binding energies of H, O and small molecules on Ru, Rh and Ir, derived from measurements, the mean absolute error was 0.33 eV (29% of the mean size) in rev-vdW-DF2, 0.49 (43%) in r²SCAN+rVV10, 0.33 (29%) in optB88-vdW and 0.29 (25%) in RPBE. In rev-vdW-DF2, all of them were too strong. RPBE's error is mostly that of NH₃ and two alkanes, which it binds too weakly or not at all. In rev-vdW-DF2, 7 differences between them of over 0.2 eV (0.61 on average) were 25% off, and 100% had the right sign. So rev-vdW-DF2 missed our pass mark (0.2 eV and 25%, with differences under 50% off and 85% right in sign). Trends between faces are barely tested. No measured case had a halogen, a precursor or a large ligand, or was on Mo or a compound. In all 26 whole reactions that were checked against tabulated enthalpies (of metal halides, carbonyls and RuO₄), all four methods put the way from the gaseous precursor to the film too far uphill, by a mean 1.6 to 1.9 eV a molecule (47% to 57% of the mean size). Their spread doesn't show this error, and how it's shared among the steps is unknown."], "members": [{"member": "Al₃Sc(111)", "rev-vdW-DF2": -0.13, "r²SCAN+rVV10": -0.19, "optB88-vdW": -0.11, "RPBE": -0.24}, {"member": "Al₃Ta(110)", "rev-vdW-DF2": 0.25, "r²SCAN+rVV10": 0.28, "optB88-vdW": 0.27, "RPBE": 0.02}, {"member": "Al₃Ti(110)", "rev-vdW-DF2": 0.03, "r²SCAN+rVV10": 0.0, "optB88-vdW": 0.05, "RPBE": -0.17}, {"member": "γ-TiAl(110)", "rev-vdW-DF2": -0.06, "r²SCAN+rVV10": -0.05, "optB88-vdW": -0.05, "RPBE": -0.08}, {"member": "η₂-CuAl(001)", "rev-vdW-DF2": 0.2, "r²SCAN+rVV10": 0.34, "optB88-vdW": 0.19, "RPBE": 0.07}, {"member": "θ-CuAl₂(001)", "rev-vdW-DF2": 0.08, "r²SCAN+rVV10": -0.08, "optB88-vdW": 0.12, "RPBE": 0.03}, {"member": "θ-CuAl₂(101)", "rev-vdW-DF2": -0.06, "r²SCAN+rVV10": -0.09, "optB88-vdW": -0.04, "RPBE": -0.15}], "agreement": {"margin": 0.05, "all methods but RPBE": {"on_each_member's_sign": {"agree": 3, "disagree": 1, "too_close_to_tell": 3}, "on_each_pair's_order": {"agree": 15, "disagree": 2, "too_close_to_tell": 4}}, "all methods": {"on_each_member's_sign": {"agree": 2, "disagree": 1, "too_close_to_tell": 4}, "on_each_pair's_order": {"agree": 12, "disagree": 3, "too_close_to_tell": 6}}, "r²SCAN+rVV10 against rev-vdW-DF2": {"on_each_member's_sign": {"agree": 4, "disagree": 1, "too_close_to_tell": 2}, "on_each_pair's_order": {"agree": 15, "disagree": 0, "too_close_to_tell": 6}, "mean_difference": -0.0143, "mean_absolute_difference_as_percent_of_the_mean_size": 56.8, "mean_absolute_difference_in_changes_between_members_as_percent_of_their_mean_size": 62.2}, "optB88-vdW against rev-vdW-DF2": {"on_each_member's_sign": {"agree": 4, "disagree": 0, "too_close_to_tell": 3}, "on_each_pair's_order": {"agree": 18, "disagree": 0, "too_close_to_tell": 3}, "mean_difference": 0.0171, "mean_absolute_difference_as_percent_of_the_mean_size": 17.3, "mean_absolute_difference_in_changes_between_members_as_percent_of_their_mean_size": 9.4}, "RPBE against rev-vdW-DF2": {"on_each_member's_sign": {"agree": 4, "disagree": 0, "too_close_to_tell": 3}, "on_each_pair's_order": {"agree": 14, "disagree": 1, "too_close_to_tell": 6}, "mean_difference": -0.119, "mean_absolute_difference_as_percent_of_the_mean_size": 102.5, "mean_absolute_difference_in_changes_between_members_as_percent_of_their_mean_size": 53.9}}}, {"quantity": "the barrier, as the rise from the reactants to the highest of them, the top and the products, in eV", "methods_and_checks": ["Plane-wave PAW DFT. rev-vdW-DF2 made the structures and vibrations, from starts that learned potentials proposed, and r²SCAN+rVV10, optB88-vdW and RPBE are single points on those structures. optB88-vdW is close kin to rev-vdW-DF2, so their agreement shows little, and RPBE has no dispersion, so it binds large fragments too weakly. A star marks what is adsorbed. Each fragment is alone in its cell on a clean face, where a film that grows is crowded and rough. Energies are electronic, with no zero-point energy unless they say so. Against 15 barriers of small molecules on Ru, Rh, Ir and NiAl, derived from measurements (three are those of functionals that match molecular beams, one of them RPBE), the mean absolute error was 0.41 eV (46% of the mean size) in rev-vdW-DF2, 0.50 (55%) in r²SCAN+rVV10, 0.35 (39%) in optB88-vdW and 0.16 (18%) in RPBE. On average rev-vdW-DF2 put the 7 from the gas 0.56 eV (77%) too low, the 5 splittings on the surface 0.29 eV (31%) too low and the 3 recombinations 0.28 eV (22%) too high. In rev-vdW-DF2, 29 differences between them of over 0.2 eV (0.87 on average) were 58% off, and 86% had the right sign. So rev-vdW-DF2 missed our pass mark (0.2 eV and 25%, with differences under 50% off and 85% right in sign). RPBE met it. Trends between faces are barely tested. No measured case had a halogen, a precursor or a large ligand, or was on Mo or a silicide. In all 26 whole reactions that were checked against tabulated enthalpies (of metal halides, carbonyls and RuO₄), all four methods put the way from the gaseous precursor to the film too far uphill, by a mean 1.6 to 1.9 eV a molecule (47% to 57% of the mean size). Their spread doesn't show this error, and how it's shared among the steps is unknown."], "members": [{"member": "Al₃Sc(111)", "rev-vdW-DF2": 0.09, "r²SCAN+rVV10": 0.1, "optB88-vdW": 0.09, "RPBE": 0.1}, {"member": "Al₃Ta(110)", "rev-vdW-DF2": 0.29, "r²SCAN+rVV10": 0.33, "optB88-vdW": 0.27, "RPBE": 0.14}, {"member": "Al₃Ti(110)", "rev-vdW-DF2": 0.05, "r²SCAN+rVV10": 0.06, "optB88-vdW": 0.06, "RPBE": 0.01}, {"member": "γ-TiAl(110)", "note": "In DFT a rough band between a minimum of the reactants and one of the products showed no saddle above both, so the top is the highest minimum on it. ", "rev-vdW-DF2": 0.0, "r²SCAN+rVV10": 0.0, "optB88-vdW": 0.0, "RPBE": 0.03}, {"member": "η₂-CuAl(001)", "note": "In DFT a rough band between a minimum of the reactants and one of the products showed no saddle above both, so the top is the highest minimum on it.", "rev-vdW-DF2": 0.38, "r²SCAN+rVV10": 0.49, "optB88-vdW": 0.37, "RPBE": 0.27}, {"member": "θ-CuAl₂(001)", "rev-vdW-DF2": 0.18, "r²SCAN+rVV10": 0.22, "optB88-vdW": 0.2, "RPBE": 0.17}, {"member": "θ-CuAl₂(101)", "rev-vdW-DF2": 0.01, "r²SCAN+rVV10": 0.0, "optB88-vdW": 0.01, "RPBE": 0.01}], "agreement": {"margin": 0.05, "all methods but RPBE": {"on_each_member's_sign": {"agree": 4, "disagree": 0, "too_close_to_tell": 3}, "on_each_pair's_order": {"agree": 17, "disagree": 0, "too_close_to_tell": 4}}, "all methods": {"on_each_member's_sign": {"agree": 4, "disagree": 0, "too_close_to_tell": 3}, "on_each_pair's_order": {"agree": 15, "disagree": 0, "too_close_to_tell": 6}}, "r²SCAN+rVV10 against rev-vdW-DF2": {"on_each_member's_sign": {"agree": 4, "disagree": 0, "too_close_to_tell": 3}, "on_each_pair's_order": {"agree": 17, "disagree": 0, "too_close_to_tell": 4}, "mean_difference": 0.0286, "mean_absolute_difference_as_percent_of_the_mean_size": 22.0, "mean_absolute_difference_in_changes_between_members_as_percent_of_their_mean_size": 25.7}, "optB88-vdW against rev-vdW-DF2": {"on_each_member's_sign": {"agree": 4, "disagree": 0, "too_close_to_tell": 3}, "on_each_pair's_order": {"agree": 17, "disagree": 0, "too_close_to_tell": 4}, "mean_difference": 0.0, "mean_absolute_difference_as_percent_of_the_mean_size": 6.0, "mean_absolute_difference_in_changes_between_members_as_percent_of_their_mean_size": 8.7}, "RPBE against rev-vdW-DF2": {"on_each_member's_sign": {"agree": 4, "disagree": 0, "too_close_to_tell": 3}, "on_each_pair's_order": {"agree": 15, "disagree": 0, "too_close_to_tell": 6}, "mean_difference": -0.0386, "mean_absolute_difference_as_percent_of_the_mean_size": 35.0, "mean_absolute_difference_in_changes_between_members_as_percent_of_their_mean_size": 44.8}}}]}